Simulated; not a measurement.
{"formula": "C4H12Br4CuN2", "space_group": "C2/c", "property": "relaxed structure and formation energy", "method": {"name": "r²SCAN+rVV10", "program": "dft", "known_error": "On molecular and organic crystals with hydrogen in our tests, none with a Hubbard U, it put 14 formation energies 0.1 eV per atom below their measured enthalpies, and made volumes 5% too small, on average. Its competing phases and elements may have used any of our builds. Put on one zero, their energies agreed within 0.13 meV per atom in nine of ten, but about one magnetic run in fifty ended in another state."}, "notes": ["DFT took every step of the relaxation. No distortion of lower symmetry was looked for, except any that an order of spins or orbitals brings, so the crystal may be unstable against one.", "The hull is built from a list of measured and predicted phases of these elements, in the same method. Most of those were relaxed by a learned potential and then loosely by DFT, which in a few left the potential's cell as it was.", "In our tests the cohesive energies of 22 transition metals missed by 0.4 eV per atom on average, and a compound carries its elements' errors in proportion.", "The formation energy leaves out zero-point energy, which matters with so much hydrogen, and in our tests those of compounds rich in N–H bonds lay 0.06 to 0.19 eV per atom below their measured enthalpies.", "The cohesive energy is relative to free atoms, and not to free molecules.", "An organic compound can lie far above the hull and still keep, since its bonds change only over high barriers.", "The groups are judged by their atoms' distances, and leave out bonds to metals.", "A label such as H1 counts that element's sites, in the structure's order.", "The formation energy is relative to N₂ molecules, H₂ molecules, fcc Cu, graphite and solid Br₂.", "Another structure of this formula may hold other molecules, as an isomer does, and then isn't a form of the same compound.", "r²SCAN binds monovalent Cu in halides too weakly against divalent Cu and the metal, by 0.3 to 0.5 eV for each Cu atom in our tests against measurement. So it makes the real CuCl, CuBr and CuI unstable, and halides with less Cu too stable.", "Without a U, the gap in r²SCAN+rVV10 of a compound with moments on an open d shell can be several times too narrow.", "r²SCAN+rVV10 can choose the wrong magnetic order, or give one to a crystal that really has none."], "caution": "Some of these results are doubtful; see the notes after them.", "values": {"formation_energy_eV_per_atom": -0.315, "energy_above_hull_meV_per_atom": 109, "cohesive_energy_eV_per_atom": 3.73, "band_gap_eV": 0.72, "gap_is_direct": true, "least_direct_gap_eV": 0.72, "density_g_per_cm3": 2.74, "volume_Å3_per_atom": 12.42, "magnetic_order": "antiferromagnetic", "kind_of_order_is_decided_in_this_method": true, "net_moment_μB_per_formula_unit": 0.0, "covalent_groups_of_non_metals_per_formula_unit": {"C4H12N2": 1}, "dimensions_of_bonding": 0, "is_polar": false, "nearest_neighbours_Å": {"N–H": 1.03, "H–C": 1.09, "H–Br": 2.33, "Cu–Br": 2.36}, "neighbours": {"N": "2 H at 1.03 and 1.04 Å (106° apart) and 2 C at 1.49 Å (C–N–C 112°)", "H1, H4, H5 and H6": "1 C at 1.09 Å", "H2": "1 N at 1.03 Å, facing 1 Br at 2.80 Å (N–H···Br 129°)", "H3": "1 N at 1.04 Å, facing 1 Br at 2.33 Å (N–H···Br 163°)", "Cu": "4 Br (2 at 2.36 and 2 at 2.42 Å) [CuBr₄ tetrahedron, angles 101 to 129°]", "C1 and C2": "2 H at 1.09 Å (109° apart), 1 N at 1.49 Å and 1 C at 1.51 Å (N–C–C 110°)", "Br1": "1 Cu at 2.36 Å", "Br2": "1 H at 2.33 Å (bonded to another atom) and 1 Cu at 2.42 Å"}, "lowest_mixture_of_other_formulas": [{"formula": "NH4Br", "space_group": "P-43m", "share_of_atoms": 0.522, "formation_energy_eV_per_atom": -0.6, "structure_is_from": "the Materials Project"}, {"formula": "CH4", "space_group": "I-43m", "share_of_atoms": 0.217, "formation_energy_eV_per_atom": -0.258, "structure_is_from": "the Materials Project"}, {"formula": "CuBr2", "space_group": "C2/m", "share_of_atoms": 0.13, "formation_energy_eV_per_atom": -0.422, "structure_is_from": "the Materials Project"}, {"formula": "C", "share_of_atoms": 0.13}], "energy_above_that_mixture_meV_per_atom": 109}, "structure": {"cell": {"a": 15.113, "b": 5.719, "c": 13.257, "beta": 94.15}, "sites": [["N", "8f", 0.3278, 0.1407, 0.0468], ["H", "8f", 0.1063, 0.2088, 0.0716], ["H", "8f", 0.1285, 0.4966, -0.0563], ["H", "8f", 0.1485, 0.2288, 0.9039], ["H", "8f", 0.2409, 0.0089, 0.151], ["H", "8f", 0.217, 0.0788, 0.5235], ["H", "8f", 0.1908, 0.5876, 0.61], ["Cu", "4e", 0, -0.0772, 0.25], ["C", "8f", 0.2374, 0.0671, 0.0727], ["C", "8f", 0.173, 0.268, 0.0589], ["Br", "8f", 0.0427, 0.2543, 0.6001], ["Br", "8f", 0.1341, 0.12, 0.313]], "relaxed_in": "r²SCAN+rVV10", "before_relaxation": {"source": "a measured one from the Crystallography Open Database", "space_group": "C2/c", "cell": {"a": 10.745, "b": 7.88, "c": 16.983, "beta": 105.04}, "sites": [["N", "8f", 0.2415, 0.2483, 0.0824], ["H", "8f", 0.113, 0.1002, 0.0028], ["H", "8f", 0.1282, 0.418, 0.0073], ["H", "8f", 0.1756, 0.2589, 0.8909], ["H", "8f", 0.1955, 0.2508, 0.1191], ["H", "8f", 0.2218, 0.0057, 0.5623], ["H", "8f", 0.2454, 0.4967, 0.5697], ["Cu", "4e", 0, 0.1533, 0.25], ["C", "8f", 0.2045, 0.0965, 0.0295], ["C", "8f", 0.2193, 0.4065, 0.034], ["Br", "8f", 0.0535, 0.268, 0.3841], ["Br", "8f", 0.2003, 0.022, 0.2479]]}}, "measured": ["The calculation began from the structure of COD 7237835 (doi:10.1039/C9TC01878F)."], "notes_on_the_results": {"notes": ["The crystal's relaxation moved far from the starting structure.", "Its volume ends 18% smaller and its cell's a ends 41% longer than in the measured structure from which it began. The calculation leaves out thermal and zero-point expansion.", "The strongest bonds, judged by their lengths, form separate C₄H₁₂N₂ and CuBr₄ groups, and the shortest contact between those is H–H at 2.30 Å. That joins two of one kind of part, and not parts of different kinds. Between atoms other than H it is N–Br at 3.33 Å.", "Started from a learned potential's guess instead, DFT ends with 46 of the 46 atoms over 0.15 Å from the places that are given, by up to 8.92 Å for H, in a cell that is strained by up to 41%. That is 18 meV lower for all 46 atoms together, though on another k-mesh.", "Another structure of this formula, in space group C2/c too but with its atoms arranged differently, lies 13 meV per atom above the crystal.", "The band gap is direct, at the zone-boundary point k = (1, 0, 0). The valence bands are as high at Γ, to within 0.01 eV. Here k is in the reciprocal axes of the conventional cell."]}, "run_times": {"relaxation_and_ground_state": ["The learned potential PET-MAD, first guess at the structure, which DFT may not use (46 atoms): 47 s on 4 vCPUs (AMD EPYC).", "r²SCAN+rVV10 single point, 37 runs: from 10 s (46 atoms, 24 k-points, light settings) to 73 s (46 atoms, 96 k-points, spin-polarised) on 16 vCPUs (Intel Xeon), summing to 16 min.", "r²SCAN+rVV10 relaxation, 11 runs (46 atoms, spin-polarised): from 15 s (16 k-points, 2 steps) to 5.3 min (30 k-points, 27 steps) on 16 vCPUs (Intel Xeon), summing to 15 min.", "r²SCAN+rVV10 single point with band energies, 2 runs (46 atoms, 80 k-points, spin-polarised): 2.0 min (bands at 89 k-points) and 2.5 min (bands at 38 k-points) on 16 vCPUs (Intel Xeon).", "Together these used 9.7 vCPU-hours."]}}